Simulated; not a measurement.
{"formula": "LiYIn2Cl6", "space_group": "P2_1/c", "property": "orbital make-up of the electronic states", "method": {"name": "r²SCAN+rVV10, with Löwdin's projections of the states", "program": "our DFT code", "known_error": "In our tests on 61 crystals, our DFT code and VASP agreed within 0.05 eV on a centre and 1 point on a share nine times in ten, but another choice of orbitals often changes a share by 10 to 60% of itself, and typically moves a centre by 0.1 eV, or by 0.3 for an early metal's d and 0.7 for a metal's p."}, "notes": ["Our DFT code projects the states on free atoms' orbitals, made orthogonal by Löwdin's method, and our own script averages over energy, so counts and shares are approximate.", "A shell's centre is the mean energy of the middle 80% of its filled states, over all its element's atoms, and its marks are the means around their 10% and 90% points. Its count includes its share of the bonds, so a formally empty shell has one too.", "Energies are from the valence-band top, and states are counted down to −17 eV. A shell may have gaps between its marks, so its centre is a mean and needn't be a level. Weight in a distant band can pull a mark far out, and the centre too.", "The shares of the highest filled and the lowest empty state are means over any states that are degenerate with them. Those within 0.3 eV can differ, since a flatter band nearby can outweigh that state.", "The rest of the states lies in shells that aren't named, such as most elements' outer s, or in no orbital, as between the atoms. Most metals' empty p shells aren't projected on, so their neighbours' counts and shares take in part of that weight.", "The d shell of Y is wide enough to take in part of the neighbours' states, so its weight in the filled states can be too high.", "These states are calculated without spin–orbit coupling, which would split In 5p.", "The remaining notes are on the crystal's structure and ground state.", "The gap of a halide in r²SCAN+rVV10 is typically 25 to 35% too narrow, by our tests."], "structure": {"cell": {"a": 7.088, "b": 7.192, "c": 12.426, "beta": 124.63}, "sites": [["Li", "2a", 0, 0, 0], ["Y", "2d", 0.5, 0, 0.5], ["In", "4e", 0.2413, 0.0481, 0.7471], ["Cl", "4e", 0.1693, 0.2069, 0.4712], ["Cl", "4e", 0.2641, 0.7005, 0.4708], ["Cl", "4e", 0.3083, 0.0067, 0.2466]], "relaxed_in": "r²SCAN+rVV10", "starting_structure": "a calculated one from the Alexandria database"}, "values": {"filled_shells": {"Y 4d": {"electrons_per_atom": 1.6, "centre_eV": null, "lower_mark_eV": null, "upper_mark_eV": -2.2}, "In 5s": {"electrons_per_atom": 2.0, "centre_eV": -1.74, "lower_mark_eV": -4.2, "upper_mark_eV": -0.2}, "In 5p": {"electrons_per_atom": 0.7, "centre_eV": null, "lower_mark_eV": null, "upper_mark_eV": -2.0}, "Cl 3p": {"electrons_per_atom": 5.5, "centre_eV": -2.55, "lower_mark_eV": -3.8, "upper_mark_eV": -1.5}}, "shares_within_0.3_eV_of_the_valence_band_top_percent": {"In 5s": 55, "Cl 3p": 43, "Y 4d": 1, "the rest": 1}, "shares_within_0.3_eV_of_the_conduction_band_bottom_percent": {"In 5p": 58, "Y 4d": 28, "Cl 3p": 6, "the rest": 8}, "shares_of_the_highest_filled_state_percent": {"In 5s": 53, "Cl 3p": 46, "the rest": 1}, "shares_of_the_lowest_empty_state_percent": {"In 5p": 56, "Y 4d": 33, "Cl 3p": 3, "the rest": 8}}, "ground_state": {"method": "r²SCAN+rVV10", "program": "our DFT code", "energy_above_hull_meV_per_atom": 20, "magnetic_order": "none"}, "notes_on_the_results": {"notes": ["Part of Y 4d lies far down, among the s bands, which pull its lower mark down to −14.7 eV, and can pull its centre too, which comes out at −4.70 eV, so neither is given as a value.", "Part of In 5p lies far down, among the s bands, which pull its lower mark down to −14.7 eV, and can pull its centre too, which comes out at −4.89 eV, so neither is given as a value."]}, "run_times": {"this_property": ["Our DFT code, r²SCAN+rVV10 single point with density of states (20 atoms, 48 k-points, 384-point k-mesh for the density of states): 2.1 min on 16 vCPUs (Intel Xeon)."]}}